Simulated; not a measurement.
{"formula": "GeTe", "space_group": "R3m", "property": "refractive index and optical absorption", "method": {"name": "r²SCAN+rVV10 by independent particles, moved to HSE06's gap, without excitons, local fields, phonons or spin–orbit coupling", "program": "dft", "known_error": "In our tests on 54 crystals with direct gaps over 1.2 eV, it missed the refractive index measured below the gap by 3% on average, while Abbe numbers were about a quarter too high, and absorption near the edge was often only half the measured."}, "notes": ["If p, d or f levels of Te form a band edge, spin–orbit coupling mixes them, which can shrink the spread between polarisations.", "Coordinates of k are in the reciprocal axes of the conventional cell.", "The remaining notes are on the crystal's structure and ground state.", "A real form can lie above another if it is made at high pressure or temperature. DFT can also misrank two forms, as r²SCAN puts rutile above anatase, and hcp Co above bcc.", "Without spin–orbit coupling, a narrow gap in r²SCAN+rVV10 of a compound of Sb, Te, Hg or Tl can be too wide as well as too narrow."], "caution": "The crystal's structure or ground state is in some doubt; see the notes after the results.", "values": {"refractive_index_at_long_wavelengths": 5.77, "electronic_permittivity": 33.3, "refractive_index_at_589_nm": 5.84, "refractive_index_at_589_nm_by_polarisation": {"across c": 5.72, "along c": 6.22}, "birefringence_at_long_wavelengths": 0.554, "birefringence_at_589_nm": 0.5, "abbe_number": null, "onset_of_direct_absorption_at_1_per_μm_eV": 0.98, "onset_above_band_gap_eV": 0.26, "onset_of_direct_absorption_at_10_per_μm_eV": 1.19, "direct_absorption_at_589_nm_per_μm": 100, "efficiency_of_an_ideal_solar_cell_0.5_μm_thick_by_direct_absorption_percent": 19.9}, "measured": ["The measured electronic permittivity is about 32, without the free carriers' part, by infrared ellipsometry, on a polycrystalline film (Yang et al., Scientific Reports, 2019).", "Measured: electronic permittivity 36 (295 K).", "Measured: electronic permittivity 35 (2e+20 carriers per cm³).", "Measured: refractive index 6 (polycrystal, 298 K, zero-frequency limit, electronic part only).", "Measured: refractive index 6 (distorted rock-salt, electronic part, low-frequency (long-wavelength) limit).", "Measured: refractive index 6."], "structure": {"cell": {"a": 4.172, "c": 10.811}, "sites": [["Ge", "3a", 0, 0, 0], ["Te", "3a", 0, 0, 0.4677]], "relaxed_in": "r²SCAN+rVV10", "starting_structure": "a calculated one from the Materials Project"}, "ground_state": {"method": "r²SCAN+rVV10", "program": "dft", "energy_above_hull_meV_per_atom": 24, "magnetic_order": "none"}, "notes_on_the_results": {"notes": ["Every transition is moved up by 0.24 eV, which makes the least direct gap 0.97 eV, as in HSE06. The band gap in HSE06 is 0.72 eV, and without phonons nothing is absorbed between the two.", "The transition across r²SCAN+rVV10's least direct gap, at the zone-boundary point k = (0.5, 0, 0.5), is allowed: its Kane energy 2|p|²/m is 4.4 eV, as a mean over polarisations (0.01 across c and 13 along c).", "Some polarisation reaches 1 per μm at 0.97 eV, and at 1.11 eV all of them do, a spread of 0.14 eV. By axis, it is first reached at 1.11 eV across c and 0.97 eV along c.", "Up to 8 eV, the mean ε₂, smoothed, has peaks of 58 at 2.0 eV and 6.9 at 6.2 eV.", "Light of 589 nm lies above the direct gap, so the index there is the real part of a complex one, which we haven't tested and which can change fast with the wavelength. The mean index doesn't rise from 656 nm to 486, where it is 6.82 and 4.03, so it has no Abbe number.", "Sunlight (AM1.5G) offers 59.3 mA/cm² above the band gap of 0.72 eV, of which a film 500 nm thick on a mirror, with no reflection at its front, absorbs 48.9. With only the radiative loss of a perfect absorber with that gap, a film's efficiency would be 19.9%.", "Spin–orbit coupling, which is left out, narrows the band gap by 0.09 eV, but hardly changes the least direct one.", "The onsets share the error of HSE06's gap. In our tests on 27 semiconductors to which it gave under 1 eV, HSE06 missed the measured gap by 0.2 eV on average.", "The remaining notes are on the crystal's structure and ground state.", "The crystal lies 24 meV per atom above another structure of this formula, one from Alexandria in space group R-3m, whose strongest bonds, judged by their lengths, form layers."]}, "run_times": {"this_property": ["HSE06 single point with band energies (2 atoms, 7×7×7 k-mesh, bands at 8 k-points): 58 s on 16 vCPUs (Intel Xeon).", "r²SCAN+rVV10 single point with independent-particle optics, 2 runs (2 atoms, 9×9×9 k-mesh): 8 s (1 k-point for the optics, 4 empty bands) and 29 s (11 empty bands) on 4 vCPUs (AMD EPYC).", "Together these used 18 vCPU-minutes."]}}